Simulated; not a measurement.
{"formula": "BN", "space_group": "F-43m", "property": "a dopant's or impurity's charge states, levels and formation energy", "of": {"defect": "interstitial Ta"}, "series": ["Guests between the atoms in BN (F-43m)", "Ta between the atoms in different crystals"], "results": {"r²SCAN": {"method": {"name": "r²SCAN supercell at one k-point, searched from several starting structures in PBEsol, with more supplied afterwards, corrected for its size, and set against HSE06's band edges, with the energies of the states that are stable or nearly so from a larger supercell of 280 atoms", "program": "VASP 6.6.1 for the supercells and the alignment of the band edges, and our DFT code for the host's permittivities, gap in HSE06 and competing phases, with our own scripts for the search, the relaxations and the size correction", "known_error": "As it's run here, against 10 measured levels of interstitials (all in Si or Ge), this method was 0.08 eV off on average, or 7% of the gap (18% at worst), where guessing mid-gap is 27% off. Any that it didn't find in the gap (2) count as at its edge. That passed our mark. As it's run here, against 33 measured levels of 4d and 5d metals on a site (21 in Si or Ge), this method was 0.18 eV off on average, or 14% of the gap (35% at worst), and mostly too high, where guessing mid-gap is 26% off. Any that it didn't find in the gap (5) count as at its edge. That passed our mark. The tests of the method as it's run here weren't blind: the calculation, and our rules for which values count, were refined after results on those cases had been seen, though nothing was fitted to them. Formation energies were checked only for 8 interstitial 3d metals in Si, and were 0.43 eV (16%) from measured ones on average, and mostly too low.", "formation_energies": "They are VASP's, all lowered by 0.35 eV, which is our DFT code's difference from it on single points at a charge of +1, each with its own elements. That is because VASP's PAW files here are lighter. The codes' difference can change with the guest's valence and bonds, so at another charge most of that shift may not apply."}, "values": {"host_band_gap_in_HSE06_eV": 5.79, "stable_charges": [5, 3, 2, 1, 0, -1], "transition_levels": [{"charges": "+5/+3", "above_valence_band_eV": 0.57, "below_conduction_band_eV": 5.22}, {"charges": "+3/+2", "above_valence_band_eV": 1.6, "below_conduction_band_eV": 4.19}, {"charges": "+2/+1", "above_valence_band_eV": 2.25, "below_conduction_band_eV": 3.54}, {"charges": "+1/0", "above_valence_band_eV": 3.72, "below_conduction_band_eV": 2.07}, {"charges": "0/-1", "above_valence_band_eV": 4.66, "below_conduction_band_eV": 1.13}], "formation_energy_with_fermi_level_at_valence_band_top_eV": {"+5": 11.69, "+4": 12.55, "+3": 12.84, "+2": 14.44, "+1": 16.69, "0": 20.41, "-1": 25.07}, "formation_energy_with_fermi_level_in_mid_gap_eV": 19.59, "growth_for_these_energies": {"favours_the_defect": "most", "chemical_potentials_from_elements_at_0_K_eV": {"Ta": -0.92}, "in_equilibrium_with": ["solid TaB from the Materials Project", "solid TaN from the Materials Project"]}, "unpaired_electrons": {"+5": 0, "+3": 0, "+2": 1, "+1": 0, "0": 1, "-1": 0}, "capture_of_a_carrier": {"charge_before": 2, "captures": "electron", "zero_phonon_line_eV": 3.54, "relaxation_energy_eV": 0.71, "mean_phonon_energy_meV": 100, "huang_rhys_factor": 7.1, "classical_barrier_to_nonradiative_capture_eV": 2.84, "emission_peak_if_radiative_eV": 2.83, "emission_width_at_300_K_eV": 0.64}}, "bader_charges": {"method": "Bader's partition of r²SCAN's density in our DFT code, on VASP's structures and spins, in units of e. They are usually much smaller than formal charges.", "doubt": "For this defect, or for many in silicon, our DFT code warned of the partition, or left some electrons in basins without a nucleus. So all these charges may be far off.", "by_the_cell's_charge": {"+5": {"guest": 2.59, "nearest_neighbours": [{"element": "N", "count": 4, "mean_charge": -2.0, "in_the_perfect_crystal": -2.26}]}, "+3": {"guest": 2.42, "nearest_neighbours": [{"element": "B", "count": 1, "mean_charge": 1.27, "in_the_perfect_crystal": 2.26}, {"element": "N", "count": 4, "mean_charge": -2.08, "in_the_perfect_crystal": -2.26}]}, "+2": {"guest": 2.36, "nearest_neighbours": [{"element": "B", "count": 1, "mean_charge": 1.58, "in_the_perfect_crystal": 2.26}, {"element": "N", "count": 4, "mean_charge": -2.09, "in_the_perfect_crystal": -2.26}]}, "+1": {"guest": 2.12, "nearest_neighbours": [{"element": "B", "count": 1, "mean_charge": 1.39, "in_the_perfect_crystal": 2.26}, {"element": "N", "count": 4, "mean_charge": -2.14, "in_the_perfect_crystal": -2.26}]}, "0": {"guest": 2.02, "nearest_neighbours": [{"element": "B", "count": 2, "mean_charge": 1.09, "in_the_perfect_crystal": 2.26}, {"element": "N", "count": 4, "mean_charge": -2.2, "in_the_perfect_crystal": -2.26}]}, "−1": {"guest": 1.84, "nearest_neighbours": [{"element": "B", "count": 2, "mean_charge": 0.98, "in_the_perfect_crystal": 2.26}, {"element": "N", "count": 4, "mean_charge": -2.24, "in_the_perfect_crystal": -2.26}]}}}, "second_code": {"method": "Our DFT code repeated the stable states in r²SCAN as single points on VASP's structures and spins, with its own PAW files and its own energies of the elements. It then searched each for a lower electronic state, with the spin free and the atoms held. The structures, the band edges, any change in a larger supercell and any hydrogen-like estimate are taken from the first calculation, so those aren't checked.", "levels_above_valence_band": {"(+5/+3)": {"VASP_eV": 0.57, "dft_eV": 0.62, "difference_as_percent_of_the_gap": 0.8}, "(+3/+2)": {"VASP_eV": 1.6, "dft_eV": 1.6, "difference_as_percent_of_the_gap": -0.1}, "(+2/+1)": {"VASP_eV": 2.25, "dft_eV": 2.25, "difference_as_percent_of_the_gap": -0.1}, "(+1/0)": {"VASP_eV": 3.72, "dft_eV": 3.71, "difference_as_percent_of_the_gap": -0.2}, "(0/−1)": {"VASP_eV": 4.66, "dft_eV": 4.64, "difference_as_percent_of_the_gap": -0.4}}, "formation_energy_from_the_elements_in_mid_gap": {"VASP_eV": 19.02, "dft_eV": 18.67, "difference_as_percent": -1.8}, "search_by_charge": {"+5": "It found no state more than 0.05 eV lower.", "+3": "It found no state more than 0.05 eV lower.", "+2": "It found no state more than 0.05 eV lower.", "+1": "It found no state more than 0.05 eV lower.", "0": "It found no state more than 0.05 eV lower.", "−1": "It found no state more than 0.05 eV lower."}}, "g0w0": {"method": "Our DFT code ran G₀W₀ from r²SCAN, without spin–orbit coupling, on the host's own cell, with a k-mesh of 6×6×6, and on the defect's closed shells, with the supercell's 128 sites and one k-point. A closed shell's quasiparticle gives the level with the atoms held, and our own code corrects that for the cell's size, taking its charge as a point. VASP's energy of the relaxation that follows is added where an electron leaves, and subtracted where one arrives. A level that takes several electrons at once is the mean of its steps. These levels weren't converged in the cell's size or checked against measurements, and a d or f level can depend strongly on the functional from which G₀W₀ starts.", "host's_gap_eV": 6.64, "levels": {"(+5/+3)": {"r²SCAN's_level_as_percent_of_HSE06's_gap": 10, "G₀W₀'s_level_above_its_valence_band_eV": 0.71, "as_percent_of_its_gap": 11, "steps": [{"from_charge": 5, "to_charge": 4, "G₀W₀'s_level_with_the_atoms_held_eV": 1.5, "r²SCAN's_relaxation_energy_eV": 0.48}, {"from_charge": 3, "to_charge": 4, "G₀W₀'s_level_with_the_atoms_held_eV": -0.68, "r²SCAN's_relaxation_energy_eV": 1.33, "change_in_a_larger_supercell_eV": -0.24}]}, "(+3/+2)": {"r²SCAN's_level_as_percent_of_HSE06's_gap": 28, "G₀W₀'s_level_above_its_valence_band_eV": 1.79, "as_percent_of_its_gap": 27, "steps": [{"from_charge": 3, "to_charge": 2, "G₀W₀'s_level_with_the_atoms_held_eV": 2.89, "r²SCAN's_relaxation_energy_eV": 0.96, "doubt": "Relaxed from its copy nearest the initial structure, the final state lies 0.06 eV lower in this supercell, so the relaxation energy is unsure by at least that difference.", "change_in_a_larger_supercell_eV": -0.15}]}, "(+2/+1)": {"r²SCAN's_level_as_percent_of_HSE06's_gap": 39, "G₀W₀'s_level_above_its_valence_band_eV": 2.5, "as_percent_of_its_gap": 38, "steps": [{"from_charge": 1, "to_charge": 2, "G₀W₀'s_level_with_the_atoms_held_eV": 1.92, "r²SCAN's_relaxation_energy_eV": 0.62, "further_fall_to_the_orientation_as_found_eV": -0.09, "note": "That relaxation is to the final state as relaxed again from its copy nearest the initial structure. The further fall is probably an artefact of this supercell and its k-point. It enters the level as a relaxation does, since the larger supercell's change counts from the orientation as found.", "change_in_a_larger_supercell_eV": 0.05}]}, "(+1/0)": {"r²SCAN's_level_as_percent_of_HSE06's_gap": 64, "G₀W₀'s_level_above_its_valence_band_eV": 4.03, "as_percent_of_its_gap": 61, "steps": [{"from_charge": 1, "to_charge": 0, "G₀W₀'s_level_with_the_atoms_held_eV": 4.83, "r²SCAN's_relaxation_energy_eV": 0.73, "change_in_a_larger_supercell_eV": -0.08}]}, "(0/−1)": {"r²SCAN's_level_as_percent_of_HSE06's_gap": 81, "G₀W₀'s_level_above_its_valence_band_eV": 4.98, "as_percent_of_its_gap": 75, "steps": [{"from_charge": -1, "to_charge": 0, "G₀W₀'s_level_with_the_atoms_held_eV": 4.72, "r²SCAN's_relaxation_energy_eV": 0.44, "change_in_a_larger_supercell_eV": -0.17}]}}}}, "HSE06": {"method": {"name": "HSE06 supercell at one k-point, with the atoms relaxed from where r²SCAN left them after a search in PBEsol, and from the structures that were supplied afterwards, and corrected for its size, with r²SCAN's changes of energy in a larger supercell of 280 atoms", "program": "Our DFT code, after the semilocal runs in VASP 6.6.1, with our own scripts for the search, the relaxations and the size correction", "known_error": "As it's run here, against 9 measured levels of interstitials (all in Si or Ge), this method was 0.13 eV off on average, or 12% of the gap (28% at worst), where guessing mid-gap is 26% off. Any that it didn't find in the gap (2) count as at its edge. That missed our pass mark, since it lacked over a fifth of the levels. It gave no value for 1 more. As it's run here, against 33 measured levels of 4d and 5d metals on a site (21 in Si or Ge), this method was 0.12 eV off on average, or 10% of the gap (32% at worst), and mostly too high, where guessing mid-gap is 26% off. Any that it didn't find in the gap (6) count as at its edge. That passed our mark. The tests of the method as it's run here weren't blind: the calculation, and our rules for which values count, were refined after results on those cases had been seen, though nothing was fitted to them."}, "values": {"host_band_gap_eV": 5.79, "stable_charges": [5, 3, 2, 1, 0, -1], "transition_levels": [{"charges": "+5/+3", "above_valence_band_eV": 0.44, "below_conduction_band_eV": 5.35}, {"charges": "+3/+2", "above_valence_band_eV": 1.51, "below_conduction_band_eV": 4.28}, {"charges": "+2/+1", "above_valence_band_eV": 2.04, "below_conduction_band_eV": 3.75}, {"charges": "+1/0", "above_valence_band_eV": 3.57, "below_conduction_band_eV": 2.22}, {"charges": "0/-1", "above_valence_band_eV": 4.51, "below_conduction_band_eV": 1.28}], "capture_of_a_carrier": {"charge_before": 0, "captures": "hole", "zero_phonon_line_eV": 3.57, "relaxation_energy_eV": 0.83, "mean_phonon_energy_meV": 78, "huang_rhys_factor": 10.7, "classical_barrier_to_nonradiative_capture_eV": 2.24, "emission_peak_if_radiative_eV": 2.73, "emission_width_at_300_K_eV": 0.63}}}, "DD-RSH-CAM": {"method": {"name": "DD-RSH-CAM supercell at one k-point, with the atoms relaxed from where r²SCAN left them after a search in PBEsol, and from the structures that were supplied afterwards, and corrected for its size, with r²SCAN's changes of energy in a larger supercell of 280 atoms", "program": "Our DFT code, after the semilocal runs in VASP 6.6.1, with our own scripts for the search, the relaxations and the size correction", "known_error": "As it's run here, against 9 measured levels of interstitials (all in Si or Ge), this method was 0.23 eV off on average, or 20% of the gap (54% at worst), and mostly too high, where guessing mid-gap is 26% off. Any that it didn't find in the gap (2) count as at its edge. That missed our pass mark, since it lacked over a fifth of the levels. It gave no value for 1 more. As it's run here, against 31 measured levels of 4d and 5d metals on a site (21 in Si or Ge), this method was 0.17 eV off on average, or 13% of the gap (32% at worst), and mostly too high, where guessing mid-gap is 25% off. Any that it didn't find in the gap (6) count as at its edge. That passed our mark. It gave no value for 2 more. The tests of the method as it's run here weren't blind: the calculation, and our rules for which values count, were refined after results on those cases had been seen, though nothing was fitted to them."}, "values": {"host_band_gap_eV": 6.54, "stable_charges": [5, 3, 2, 1, 0, -1], "further_charges_may_be_stable": true, "transition_levels": [{"charges": "+5/+3", "above_valence_band_eV": 0.95, "below_conduction_band_eV": 5.59}, {"charges": "+3/+2", "above_valence_band_eV": 1.95, "below_conduction_band_eV": 4.59}, {"charges": "+2/+1", "above_valence_band_eV": 2.53, "below_conduction_band_eV": 4.01}, {"charges": "+1/0", "above_valence_band_eV": 4.04, "below_conduction_band_eV": 2.5}, {"charges": "0/-1", "above_valence_band_eV": 5.02, "below_conduction_band_eV": 1.52}], "capture_of_a_carrier": {"charge_before": 2, "captures": "electron", "zero_phonon_line_eV": 4.01, "relaxation_energy_eV": 0.78, "mean_phonon_energy_meV": 100, "huang_rhys_factor": 7.8, "classical_barrier_to_nonradiative_capture_eV": 3.38, "emission_peak_if_radiative_eV": 3.24, "emission_width_at_300_K_eV": 0.67}}}}, "agreement": "The functionals r²SCAN, HSE06 and DD-RSH-CAM agree that this defect can turn positive (a donor level) or negative (an acceptor level), and that it is stable at a charge of +5, +3, +2, +1, 0 and −1. A level counts here however deep it is, and needn't dope the crystal. Further charges may be stable in DD-RSH-CAM. Of the levels that can be compared, (+5/+3) differs most: r²SCAN, HSE06 and DD-RSH-CAM put it 10%, 8% and 15% of the way up their gaps, and differ by 7% of the gap. These results aren't independent: they share the structures that were supplied, the hybrids otherwise start from r²SCAN's structures and spins, or from each other's, and try no other charge, and r²SCAN takes HSE06's band edges.", "formation_energy_from_the_elements_in_mid_gap": {"about": "The guest comes from its element at 0 K, and any atom that it replaces returns to its own, so no compound limits their chemical potentials. The Fermi level is in the middle of HSE06's gap, and each method has its own lowest charge there. The elements have r²SCAN's structures and magnetic orders in each method, but for weak moments and moves worth under 0.05 eV, and any change that r²SCAN found in a larger supercell is added in each. Unless it's noted otherwise, the r²SCAN and rev-vdW-DF2 values are VASP's, shifted by our DFT code's difference from it on single points in r²SCAN. The HSE06 value comes from the same code and supercells as its levels, with no dispersion forces. The rev-vdW-DF2 value comes from single points in VASP on r²SCAN's structures and spins, at each charge within 0.5 eV of the lowest in r²SCAN. HSE06's and rev-vdW-DF2's formation energies haven't been checked against measurements. HSE06's value rests on elemental Ta, and a hybrid is poorly suited to a metal with partly filled d bands. The shift of VASP's values is 0.35 eV downwards.", "r²SCAN": {"program": "VASP, shifted towards our DFT code", "charge": 1, "energy_eV": 18.67}, "HSE06": {"program": "our DFT code", "charge": 1, "energy_eV": 18.54, "by_charge_with_fermi_level_at_valence_band_top_eV": {"+5": 11.22, "+3": 12.1, "+2": 13.61, "+1": 15.64, "0": 19.21, "−1": 23.72}}, "rev-vdW-DF2": {"program": "VASP, shifted towards our DFT code", "charge": 1, "energy_eV": 18.53}, "agreement": {"on_the_sign": "they agree", "spread_eV": 0.14, "spread_as_percent_of_the_mean_size": 1}}, "explaining_quantities": {"about": "These are for the first supercell, and the charges that came out stable, except those whose energy is only an estimate. Each functional relaxes from the last one's structure, and stops once it's predicted to gain under 8 meV more (16 in r²SCAN, after its first step), so distances may be a few hundredths of an Å off its own minimum, or still the last one's. One k-point can split bonds that should be equal, by as much as 6% for a soft centre in a narrow gap, and so a splitting of that size doesn't show a real distortion. A guest's move off its site may be false too. Orbitals are Kohn–Sham ones at the supercell's one k-point, which misses the band edges, and count from that functional's own valence-band top with no correction for the cell's charge, so they aren't transition levels. The nearest atoms needn't all be bonded.", "host_band_edges_on_r²SCAN's_structure_with_the_mean_potentials_aligned": {"r²SCAN": {"valence_band_top_eV": 0.0, "conduction_band_bottom_eV": 4.98}, "HSE06": {"valence_band_top_eV": -0.7, "conduction_band_bottom_eV": 5.09}}, "host_static_permittivity_in_r²SCAN_principal_values": [6.9, 6.9, 6.9], "r²SCAN": {"moments_and_shares": "within VASP's atomic spheres", "by_charge": {"+5": {"nearest_atoms_Å": {"N": [1.84, 1.86, 1.86, 1.87]}, "largest_move_of_a_host_atom_Å": 3.15, "the_cell's_moment_μB": 0, "highest_filled_orbital": {"eV": -0.42, "percent_on_the_guest": 0}, "lowest_empty_orbital": {"eV": 2.5, "percent_on_the_guest": 77}}, "+3": {"nearest_atoms_Å": {"N": [1.85, 1.85, 1.91, 1.99], "B": [2.21]}, "largest_move_of_a_host_atom_Å": 2.25, "the_cell's_moment_μB": 0, "highest_filled_orbital": {"eV": 0.67, "percent_on_the_guest": 24}, "lowest_empty_orbital": {"eV": 2.86, "percent_on_the_guest": 78}}, "+2": {"nearest_atoms_Å": {"N": [1.85, 1.89, 1.93, 1.95], "B": [2.21]}, "largest_move_of_a_host_atom_Å": 2.43, "the_cell's_moment_μB": 1, "moment_on_the_guest_μB": 0.32, "highest_filled_orbital": {"eV": 1.52, "percent_on_the_guest": 35}, "lowest_empty_orbital": {"eV": 2.69, "percent_on_the_guest": 57}}, "+1": {"nearest_atoms_Å": {"N": [1.84, 1.89, 1.98, 2.03], "B": [2.04, 2.28]}, "largest_move_of_a_host_atom_Å": 2.36, "the_cell's_moment_μB": 0, "highest_filled_orbital": {"eV": 2.12, "percent_on_the_guest": 39}, "lowest_empty_orbital": {"eV": 3.77, "percent_on_the_guest": 37}}, "0": {"nearest_atoms_Å": {"N": [1.87, 1.93, 1.93, 2.05], "B": [2.03, 2.23]}, "largest_move_of_a_host_atom_Å": 2.33, "the_cell's_moment_μB": 1, "moment_on_the_guest_μB": 0.55, "highest_filled_orbital": {"eV": 2.95, "percent_on_the_guest": 64}, "lowest_empty_orbital": {"eV": 4.05, "percent_on_the_guest": 48}}, "-1": {"nearest_atoms_Å": {"N": [1.85, 1.95, 1.95, 2.09], "B": [1.99, 2.14]}, "largest_move_of_a_host_atom_Å": 2.34, "the_cell's_moment_μB": 0, "highest_filled_orbital": {"eV": 3.72, "percent_on_the_guest": 53}, "lowest_empty_orbital": {"eV": 5.18, "percent_on_the_guest": 45}}}}, "HSE06": {"moments_and_shares": "Hirshfeld's and Voronoi's, in our DFT code", "by_charge": {"+5": {"nearest_atoms_Å": {"N": [1.82, 1.85, 1.85, 1.87]}, "largest_move_of_a_host_atom_Å": 3.15, "the_cell's_moment_μB": 0, "highest_filled_orbital": {"eV": -0.44, "percent_on_the_guest": 0}, "lowest_empty_orbital": {"eV": 3.5, "percent_on_the_guest": 56}}, "+3": {"nearest_atoms_Å": {"N": [1.84, 1.85, 1.91, 1.99], "B": [2.21]}, "largest_move_of_a_host_atom_Å": 2.25, "the_cell's_moment_μB": 0, "highest_filled_orbital": {"eV": 0.78, "percent_on_the_guest": 16}, "lowest_empty_orbital": {"eV": 3.88, "percent_on_the_guest": 54}}, "+2": {"nearest_atoms_Å": {"N": [1.85, 1.88, 1.93, 1.94], "B": [2.22]}, "largest_move_of_a_host_atom_Å": 2.44, "the_cell's_moment_μB": 1, "moment_on_the_guest_μB": 0.37, "highest_filled_orbital": {"eV": 1.74, "percent_on_the_guest": 28}, "lowest_empty_orbital": {"eV": 3.58, "percent_on_the_guest": 31}}, "+1": {"nearest_atoms_Å": {"N": [1.83, 1.88, 1.98, 2.04], "B": [2.03, 2.27]}, "largest_move_of_a_host_atom_Å": 2.36, "the_cell's_moment_μB": 0, "highest_filled_orbital": {"eV": 2.21, "percent_on_the_guest": 27}, "lowest_empty_orbital": {"eV": 4.65, "percent_on_the_guest": 18}}, "0": {"nearest_atoms_Å": {"N": [1.86, 1.93, 1.92, 2.06], "B": [2.03, 2.22]}, "largest_move_of_a_host_atom_Å": 2.34, "the_cell's_moment_μB": 1, "moment_on_the_guest_μB": 0.54, "highest_filled_orbital": {"eV": 3.08, "percent_on_the_guest": 44}, "lowest_empty_orbital": {"eV": 4.94, "percent_on_the_guest": 24}}, "-1": {"nearest_atoms_Å": {"N": [1.84, 1.95, 1.95, 2.09], "B": [1.99, 2.13]}, "largest_move_of_a_host_atom_Å": 2.35, "the_cell's_moment_μB": 0, "highest_filled_orbital": {"eV": 3.94, "percent_on_the_guest": 33}, "lowest_empty_orbital": {"eV": 6.06, "percent_on_the_guest": 20}}}}, "DD-RSH-CAM": {"moments_and_shares": "Hirshfeld's and Voronoi's, in our DFT code", "by_charge": {"+5": {"nearest_atoms_Å": {"N": [1.82, 1.85, 1.85, 1.86]}, "largest_move_of_a_host_atom_Å": 3.15, "the_cell's_moment_μB": 0, "highest_filled_orbital": {"eV": -0.46, "percent_on_the_guest": 0}, "lowest_empty_orbital": {"eV": 4.37, "percent_on_the_guest": 55}}, "+3": {"nearest_atoms_Å": {"N": [1.84, 1.85, 1.91, 1.99], "B": [2.21]}, "largest_move_of_a_host_atom_Å": 2.26, "the_cell's_moment_μB": 0, "highest_filled_orbital": {"eV": 0.89, "percent_on_the_guest": 16}, "lowest_empty_orbital": {"eV": 4.75, "percent_on_the_guest": 54}}, "+2": {"nearest_atoms_Å": {"N": [1.85, 1.88, 1.93, 1.94], "B": [2.23]}, "largest_move_of_a_host_atom_Å": 2.45, "the_cell's_moment_μB": 1, "moment_on_the_guest_μB": 0.39, "highest_filled_orbital": {"eV": 1.85, "percent_on_the_guest": 29}, "lowest_empty_orbital": {"eV": 4.45, "percent_on_the_guest": 30}}, "+1": {"nearest_atoms_Å": {"N": [1.83, 1.88, 1.99, 2.04], "B": [2.03, 2.26]}, "largest_move_of_a_host_atom_Å": 2.37, "the_cell's_moment_μB": 0, "highest_filled_orbital": {"eV": 2.32, "percent_on_the_guest": 28}, "lowest_empty_orbital": {"eV": 5.49, "percent_on_the_guest": 17}}, "0": {"nearest_atoms_Å": {"N": [1.86, 1.93, 1.93, 2.06], "B": [2.03, 2.22]}, "largest_move_of_a_host_atom_Å": 2.34, "the_cell's_moment_μB": 1, "moment_on_the_guest_μB": 0.57, "highest_filled_orbital": {"eV": 3.19, "percent_on_the_guest": 17}, "lowest_empty_orbital": {"eV": 5.79, "percent_on_the_guest": 22}}, "-1": {"nearest_atoms_Å": {"N": [1.84, 1.95, 1.95, 2.1], "B": [1.99, 2.13]}, "largest_move_of_a_host_atom_Å": 2.35, "the_cell's_moment_μB": 0, "highest_filled_orbital": {"eV": 4.08, "percent_on_the_guest": 34}, "lowest_empty_orbital": {"eV": 6.88, "percent_on_the_guest": 18}}}}}, "structure": {"host": {"relaxed_in": "r²SCAN", "relaxed_by": "our DFT code", "cell": {"a": 3.61}, "sites": [["B", "4a", 0, 0, 0], ["N", "4c", 0.25, 0.25, 0.25]], "starting_structure": "a measured one from the Crystallography Open Database"}, "defect_in_r²SCAN": {"supercell_vectors_Å": [[-7.219, 0.0, 7.219], [0.0, 7.219, 7.219], [-7.219, 7.219, 0.0]], "the_16_nearest_atoms_from_the_guest_by_charge_Å": {"+5": [["N", -1.04, 1.04, -1.1], ["N", -1.04, -1.12, 1.06], ["N", 1.13, 1.03, 1.06], ["N", 1.09, -1.09, -1.06], ["B", -1.84, 1.84, 0.0], ["B", -1.84, -0.05, -1.89], ["B", 0.05, 1.84, -1.89], ["B", -1.85, -0.04, 1.88], ["B", 0.04, 1.85, 1.88], ["B", 1.93, 1.84, -0.01], ["B", -1.85, -1.93, -0.01], ["B", 1.93, 0.1, 1.88], ["B", -0.1, -1.93, 1.88], ["B", 0.03, -1.92, -1.89], ["B", 1.92, -0.03, -1.89], ["B", 1.92, -1.92, -0.15]], "+3": [["N", 0.88, 1.1, 1.19], ["N", 0.87, -1.2, -1.11], ["N", -1.36, 0.94, -0.95], ["N", -1.32, -1.06, 1.04], ["B", 1.06, -1.37, 1.36], ["B", 1.66, 1.86, 0.08], ["B", 1.66, -0.09, -1.86], ["B", -0.27, 1.77, -1.78], ["B", 1.65, 0.13, 1.99], ["B", 1.64, -2.0, -0.15], ["B", -0.24, 1.83, 1.95], ["B", -0.25, -1.96, -1.84], ["N", 2.46, 0.81, -0.82], ["B", -0.48, -1.91, 1.9], ["B", -2.12, 1.77, 0.06], ["B", -2.12, -0.07, -1.78]], "+2": [["N", -0.82, 1.19, -1.15], ["N", -0.73, -0.9, 1.49], ["N", 1.29, -0.94, -1.08], ["N", 1.32, 1.06, 0.96], ["B", -1.32, -1.58, -0.79], ["B", -1.48, -1.7, 0.69], ["B", -1.6, 1.98, -0.07], ["B", -1.59, 0.15, -2.02], ["B", -1.61, 0.15, 2.02], ["B", 0.29, 1.92, 1.8], ["B", 0.35, -1.77, -1.99], ["B", 0.34, -1.79, 1.99], ["N", -2.4, 0.96, 0.85], ["B", 0.28, 1.95, -1.91], ["B", 2.12, -1.75, -0.05], ["B", 2.14, 0.08, 1.81]], "+1": [["N", 0.72, 1.27, 1.13], ["N", 0.61, -0.89, -1.55], ["N", -1.42, -0.91, 1.03], ["N", -1.42, 1.06, -0.98], ["B", 1.11, -1.54, 0.76], ["B", 1.36, -1.69, -0.71], ["B", 1.47, 0.17, 2.0], ["B", 1.47, 2.02, 0.04], ["B", 1.47, 0.15, -2.06], ["B", -0.47, -1.72, 1.92], ["N", 2.28, 0.98, -0.89], ["B", -0.42, 1.92, -1.82], ["N", 2.33, -0.73, 1.11], ["B", -0.46, -1.76, -2.02], ["B", -0.4, 1.98, 1.88], ["B", -2.23, -1.71, 0.02]], "0": [["N", 0.78, -0.77, -1.51], ["N", 0.81, 1.33, 1.14], ["N", -1.33, -0.81, 1.14], ["B", 1.3, -1.3, 0.86], ["N", -1.29, 1.3, -0.93], ["B", 1.52, -1.51, -0.61], ["B", -0.28, -1.56, 1.98], ["B", 1.58, 0.29, 2.0], ["B", -0.3, -1.62, -1.97], ["B", 1.62, 0.3, -1.97], ["B", -2.1, -1.58, 0.11], ["B", 1.58, 2.11, 0.11], ["B", -2.09, 0.29, -1.74], ["B", -0.29, 2.1, -1.74], ["N", -1.11, -2.42, -0.82], ["N", 2.43, 1.12, -0.82]], "-1": [["N", 1.54, -0.72, -0.72], ["N", -1.17, 1.37, -0.75], ["N", -1.17, -0.75, 1.36], ["B", -0.88, -1.26, -1.27], ["N", 0.89, 1.34, 1.34], ["B", 0.6, -1.45, -1.45], ["B", -2.0, 0.31, -1.5], ["B", 1.95, 0.35, -1.56], ["B", 1.95, -1.56, 0.35], ["B", -2.02, -1.52, 0.33], ["B", -0.14, -1.52, 2.14], ["B", -0.14, 2.14, -1.52], ["B", 1.7, 2.13, 0.34], ["B", 1.7, 0.34, 2.14], ["N", 0.79, -2.37, 1.17], ["N", 0.79, 1.17, -2.37]]}}}, "notes": {"on all the methods": ["Charges from +5 to −3 were calculated, in a supercell of 128 atoms whose images lie 10.2 Å apart. There, at one mean-value k-point, away from Γ, VASP relaxed 129 defect structures with PBEsol, and then, with r²SCAN, the best at each charge that the defect held. A relaxation stops, often at its first step in the second functional, once it is predicted to gain under 4 meV more in the first or 8 meV in the second (16 after its first step), and that gain is counted. One that runs out of steps may have up to 50 meV left. The size correction (after Kumagai and Oba) uses a static permittivity of 6.9. Of the structures in PBEsol, 72 began from random places, at charges of +5, +4, +3, +1, 0 and −1. Where PBEsol left other forms near the best there, the lowest few were relaxed in r²SCAN too. Last, ten in PBEsol began from the best structure of a nearby charge, which led to a lower state at a charge of +3, +2, +1, 0 and −2. That stage, with its finds carried to nearby charges, lowered the first supercell's own state by 1.06 eV at +5, 0.61 eV at +4, 1.14 eV at +3, 1.81 eV at +2, 1.86 eV at +1, 1.43 eV at 0, 0.07 eV at −1 and 0.47 eV at −2. After all that, two more structures were supplied, since other runs of ours suggested a lower state or a further stable charge. At +2 there was one that we had reached by relaxations, at this charge or others, from a structure that a separate search of ours by DFT had found for the same defect in another supercell. At −1 there was one that we had reached by relaxations, at this charge or others, from a structure that our searches by DFT had found for another guest in this crystal. Each was relaxed in r²SCAN in the first supercell and, if it was sound there, in the larger one, which decides. That lowered r²SCAN's own state by 0.67 eV at +2 and 0.94 eV at −1. Each form that we had reached so was also tried in PBEsol at any nearby charge where it seemed promising, and only the best were supplied.", "But for what was supplied, only its likeliest places and some random ones were calculated, so a lower one may have been missed.", "A guest that takes a host atom's site, and leaves that atom between the others, can count as this defect too, but the search often misses such forms. The values aren't compared with those of the two as separate defects, which may cost less.", "At a charge of +5, +3, +2, +1, 0 and −1 it has in effect taken one B's site in the first supercell, so the atom without a site is the host's.", "At a charge of +2, +1, 0 and −1 the larger supercell changed the energy by far more than is usual, so the two cells may have relaxed to different structures, and the energies and levels there are less sure.", "Only the nearest neighbours are listed, so longer bonds may be left out.", "Every value leaves out spin–orbit coupling, which in r²SCAN hardly changes the host's gap. It is strong in the 5d shell of Ta, so any level or spin that involves that shell is less sure.", "The host was relaxed with its symmetry kept. On a coarser k-mesh that both codes took, VASP's gap with the supercell's PAW files differs from our DFT code's in HSE06 by −0.008 eV (−0.1%), and in DD-RSH-CAM by −0.005 eV (−0.1%).", "DD-RSH-CAM's share of exact exchange comes from the electronic permittivity in r²SCAN, and wasn't made self-consistent. Fitted to the screening in the random-phase approximation on r²SCAN's bands, its inverse range is 1.65 Å⁻¹.", "The search can still miss a lower structure. In 91 settled defects of a random sample, twelve further random starting structures at each charge that they held lowered the least energy at some Fermi level by over 0.1 eV in 11, in r²SCAN's first supercell. The median of those falls was 0.4 eV (17% of the gap), and the largest 1.9 eV. Counting unstable charges too, 27 of 424 states fell by over 0.1 eV. This record's values include no such further random structures.", "At a charge of −1 and −2, the search's last stage replaced its earlier state, for a gain of under 0.5 eV. That earlier state could still be the lower in a larger supercell or a hybrid.", "To scale any error here, 0.1 eV is 1.7% of this crystal's gap in HSE06. The tests and other runs of ours that the methods' notes cite mostly used earlier builds of the programs."], "on r²SCAN": ["Aligned by the mean electrostatic potential, HSE06's valence-band top lies 0.70 eV below r²SCAN's, and its conduction-band bottom 0.11 eV above r²SCAN's, whose gap is 4.98 eV with the supercell's settings. Unless it is said below, a deep level stays put while those edges move, so its depth changes by that edge's shift.", "With r²SCAN, VASP also relaxed the states that are stable or nearly so in a larger supercell, of 280 atoms whose images lie 13.0 Å apart, and corrected them likewise. That changed their energies by −0.29 eV at +5, −0.29 eV at +4, −0.52 eV at +3, −0.67 eV at +2, −0.62 eV at +1, −0.70 eV at 0 and −0.87 eV at −1. The results include those changes, while the structures and the relaxation that follows a capture are the first cell's. Any other charge takes the change of the nearest one that was repeated. Counting from the valence-band top, the first cell alone gave (+5/+3) at 0.69 eV; (+3/+2) at 1.75 eV; (+2/+1) at 2.20 eV; (+1/0) at 3.80 eV; (0/−1) at 4.84 eV. A still larger cell might move (+5/+3), (+3/+2), (0/−1) and the formation energy by up to as much again, either way.", "The level (+5/+3) takes more than one electron at once (negative U), and there the charge +4 lies 0.28 eV higher.", "At a charge of +3, it has 4 N at 1.85 to 1.99 Å and 1 B at 2.21 Å, and one B atom has moved 2.2 Å away from it. At a charge of +2, with one unpaired electron and 68% of the atoms' spin on one Ta and one B, it has 4 N at 1.85 to 1.95 Å and 1 B at 2.21 Å, and one B atom has moved 2.4 Å away from it. At a charge of +1, it has 4 N at 1.84 to 2.03 Å and 1 B at 2.04 Å, and one B atom has moved 2.4 Å away from it. At a charge of +5, it has 4 N at 1.84 to 1.87 Å, and one B atom has moved 3.2 Å away from it. At a charge of 0, with one unpaired electron and 68% of the atoms' spin on one Ta, it has 4 N at 1.87 to 2.05 Å and 2 B at 2.03 to 2.23 Å, and one B atom has moved 2.3 Å away from it.", "From its element at 0 K, whatever else that would form, it costs 0.92 eV less.", "At a charge of +2 the defect can capture an electron from the conduction-band bottom, which frees 3.54 eV. The atoms then move, by 1.9 amu^½ Å in mass-weighted distance, and give 0.71 eV to phonons, so the emission peaks at 2.83 eV. Of that relaxation, 0.18 eV is the correction for the cell's size, mostly for the ions' polarisation beyond it. The motion and its forces are only those within the cell. By the forces that set off that motion, the phonons' mean energy is 100 meV, and so the Huang–Rhys factor is 7.1. That makes the band 0.63 eV wide at half its height in the cold, and 0.64 eV at 300 K. The two states' parabolas cross 2.8 eV up, which is the classical barrier to capture without light. Any error in HSE06's gap passes into these energies. The two charges' structures weren't found in matching places and orientations, and copies that are alike in the crystal can differ in energy in this supercell at its one k-point. So the final state was relaxed again from its copy nearest the initial structure, and ended 0.07 eV higher. The forces lead towards that copy, so the relaxation and distance above are to it. Stiff modes rule the phonons' mean energy, so the Huang–Rhys factor is a lower bound. This isn't the light of a transition within Ta's own d or f shells, which wasn't calculated. In our tests of an earlier version of this method in GaN, emission peaks were 0.15 to 0.9 eV too low, or 4 to 26% of its gap.", "Where Ta has a partly filled d or f shell, its levels are less sure, since r²SCAN misplaces such a shell. At a charge of +5 the correction for the cell's size is 7.9 eV. It takes the charge as a point, and hasn't been tested here at so high a charge, so what rests on that state is less sure than usual.", "With the Fermi level at the valence-band top, the formation energy is 32.24 eV at a charge of −2 and 38.83 eV at −3. By these runs those charges are never stable, and in a larger cell the defect may not keep them.", "N₂ is taken as no richer than at 1000 K and 1 bar, and all else is at 0 K.", "The size correction reaches 7.9 eV in the first supercell, so the energy at a charge of +5, +4, +3 and +2 is less sure. The level (+5/+3) lies inside r²SCAN's own valence band, and would leave the gap if it moved with that edge to HSE06's. Its structure at a charge of −1 isn't described here, and may differ by bonds that are broken or made. HSE06 often makes so wide a gap too narrow, by a few tenths of an eV or, in the widest, by over 2 eV, so levels may lie further from one edge or both than is given, and one just inside the true gap may be missed. The edges' error also passes into the formation energies of charged states, and of those with a shallow or localised carrier.", "The chemical potentials rest on energies at 0 K in r²SCAN, by our DFT code, of the elements, the host and any competing phases, each relaxed within its symmetry and searched for lower magnetic states in small cells. Those phases were picked from lists of known and predicted crystals by earlier calculations and learned potentials' estimates, so one may have been missed. Unmeasured cells that seem to be only the host with a little of the guest weren't counted."], "on HSE06": ["Our DFT code then relaxed the perfect cell and twelve of the defect's structures in HSE06, on the same lattice. The perfect cell's atoms hardly moved. The valence-band top is the perfect cell's highest level, moved by HSE06's step from its k-point to the true top, and the gap of 5.8 eV is HSE06's by our DFT code.", "At each structure's end our DFT code searched for a lower electronic state, with the net spin free. The atoms were held in that search, so it can miss a state that is lower only once they have moved. For the states that count it found none more than 0.03 eV lower.", "Last, this hybrid relaxed the defect straight from each supplied structure. At +2 and −1 that gave the state that counts, whose gain on relaxing is from there.", "With r²SCAN, VASP also relaxed the states that are stable or nearly so in a larger supercell, of 280 atoms whose images lie 13.0 Å apart, and corrected them likewise. That changed their energies by −0.29 eV at +5, −0.29 eV at +4, −0.52 eV at +3, −0.67 eV at +2, −0.62 eV at +1, −0.70 eV at 0 and −0.87 eV at −1. HSE06 wasn't run in that cell, and its energies at those charges are given the same changes. A still larger cell might move a level by up to as much again, either way. Any other charge takes the change of the nearest one that was repeated.", "As the Fermi level rises through the gap, the defect's charge goes from +5 to +3, then +2, then +1, then 0, then −1. (+5/+3) lies 0.44 eV above the valence-band top and 5.35 eV below the conduction-band bottom. It takes more than one electron at once (negative U), and there the charge +4 lies 0.13 eV higher. (+3/+2) lies 1.51 eV above the valence-band top and 4.28 eV below the conduction-band bottom. (+2/+1) lies 2.04 eV above the valence-band top and 3.75 eV below the conduction-band bottom. (+1/0) lies 3.57 eV above the valence-band top and 2.22 eV below the conduction-band bottom. (0/−1) lies 4.51 eV above the valence-band top and 1.28 eV below the conduction-band bottom.", "Counting from the valence-band top, the study from r²SCAN's energies, in the same gap, has (+5/+3) at 0.57 eV; (+3/+2) at 1.60 eV; (+2/+1) at 2.25 eV; (+1/0) at 3.72 eV; (0/−1) at 4.66 eV.", "At a charge of +3, it has 4 N at 1.84 to 1.99 Å and 1 B at 2.21 Å, and one B atom has moved 2.3 Å away from it. At a charge of +2, with one unpaired electron and 54% of the atoms' spin on one Ta and one B, it has 4 N at 1.85 to 1.94 Å and 1 B at 2.22 Å, and one B atom has moved 2.4 Å away from it. At a charge of +5, it has 4 N at 1.82 to 1.87 Å, and one B atom has moved 3.2 Å away from it. At a charge of +1, it has 4 N at 1.83 to 2.04 Å and 1 B at 2.03 Å, and one B atom has moved 2.4 Å away from it. At a charge of 0, with one unpaired electron and 54% of the atoms' spin on one Ta, it has 4 N at 1.86 to 2.06 Å and 2 B at 2.03 to 2.22 Å, and one B atom has moved 2.3 Å away from it.", "The defect's own relaxation in HSE06 gained 0.01 eV at +5, 0.01 eV at +4, 0.01 eV at +3, 0.01 eV at +2, 0.02 eV at +1, 0.02 eV at 0, 0.01 eV at −1, 0.01 eV at −2 and 0.01 eV at −3.", "At a charge of 0 the defect can capture a hole from the valence-band top, which frees 3.57 eV. The atoms then move, by 3.2 amu^½ Å in mass-weighted distance, and give 0.83 eV to phonons, so the emission peaks at 2.73 eV. Of that relaxation, 0.19 eV is the correction for the cell's size, mostly for the ions' polarisation beyond it. The motion and its forces are only those within the cell. By the forces that set off that motion, the phonons' mean energy is 78 meV, and so the Huang–Rhys factor is 11. That makes the band 0.60 eV wide at half its height in the cold, and 0.63 eV at 300 K. The two states' parabolas cross 2.2 eV up, which is the classical barrier to capture without light. Any error in HSE06's gap passes into these energies. Stiff modes rule the phonons' mean energy, so the Huang–Rhys factor is a lower bound. This isn't the light of a transition within Ta's own d or f shells, which wasn't calculated. This hybrid's light, as it's calculated here, wasn't checked against measurement.", "Where Ta has a partly filled d or f shell, its levels are less sure, since its starting structures and spins come mostly from semilocal functionals, and a hybrid too can misplace such a shell. At a charge of +5 the correction for the cell's size is 7.0 eV. It takes the charge as a point, and hasn't been tested here at so high a charge, so what rests on that state is less sure than usual.", "HSE06 often makes so wide a gap too narrow, by a few tenths of an eV or, in the widest, by over 2 eV, so levels may lie further from one edge or both than is given, and one just inside the true gap may be missed."], "on DD-RSH-CAM": ["Our DFT code then relaxed the perfect cell and twelve of the defect's structures in DD-RSH-CAM, on the same lattice. The perfect cell's atoms hardly moved. The valence-band top is the perfect cell's highest level, moved by DD-RSH-CAM's step from its k-point to the true top, and the gap of 6.5 eV is DD-RSH-CAM's by our DFT code. DD-RSH-CAM's share of exact exchange falls from 100% at short range to 22% at long range, which is the inverse of the crystal's electronic permittivity, and is half way between at 0.3 Å.", "At each structure's end our DFT code searched for a lower electronic state, with the net spin free. The atoms were held in that search, so it can miss a state that is lower only once they have moved. For the states that count it found none more than 0.03 eV lower.", "Last, this hybrid relaxed the defect straight from each supplied structure. At +2 and −1 that gave the state that counts, whose gain on relaxing is from there.", "With r²SCAN, VASP also relaxed the states that are stable or nearly so in a larger supercell, of 280 atoms whose images lie 13.0 Å apart, and corrected them likewise. That changed their energies by −0.29 eV at +5, −0.29 eV at +4, −0.52 eV at +3, −0.67 eV at +2, −0.62 eV at +1, −0.70 eV at 0 and −0.87 eV at −1. DD-RSH-CAM wasn't run in that cell, and its energies at those charges are given the same changes. A still larger cell might move a level by up to as much again, either way. Any other charge takes the change of the nearest one that was repeated.", "As the Fermi level rises through the gap, the defect's charge goes from +5 to +3, then +2, then +1, then 0, then −1. (+5/+3) lies 0.95 eV above the valence-band top and 5.59 eV below the conduction-band bottom. It takes more than one electron at once, but there the charge +4 lies 0.03 eV higher, so near that a negative U isn't shown. (+3/+2) lies 1.95 eV above the valence-band top and 4.59 eV below the conduction-band bottom. (+2/+1) lies 2.53 eV above the valence-band top and 4.01 eV below the conduction-band bottom. (+1/0) lies 4.04 eV above the valence-band top and 2.50 eV below the conduction-band bottom. (0/−1) lies 5.02 eV above the valence-band top and 1.52 eV below the conduction-band bottom.", "Counting from the valence-band top, the study from r²SCAN's energies, in HSE06's gap of 5.8 eV, has (+5/+3) at 0.57 eV; (+3/+2) at 1.60 eV; (+2/+1) at 2.25 eV; (+1/0) at 3.72 eV; (0/−1) at 4.66 eV. That puts (+5/+3) 5.22 eV, (+3/+2) 4.19 eV, (+2/+1) 3.54 eV, (+1/0) 2.07 eV and (0/−1) 1.13 eV below HSE06's conduction-band bottom.", "At a charge of +3, it has 4 N at 1.84 to 1.99 Å and 1 B at 2.21 Å, and one B atom has moved 2.3 Å away from it. At a charge of +2, with one unpaired electron and 55% of the atoms' spin on one Ta and one B, it has 4 N at 1.85 to 1.94 Å and 1 B at 2.23 Å, and one B atom has moved 2.5 Å away from it. At a charge of +5, it has 4 N at 1.82 to 1.86 Å, and one B atom has moved 3.2 Å away from it. At a charge of +1, it has 4 N at 1.83 to 2.04 Å and 1 B at 2.03 Å, and one B atom has moved 2.4 Å away from it. At a charge of 0, with one unpaired electron and 57% of the atoms' spin on one Ta, it has 4 N at 1.86 to 2.06 Å and 2 B at 2.03 to 2.22 Å, and one B atom has moved 2.3 Å away from it.", "The defect's own relaxation in DD-RSH-CAM gained 0.02 eV at +5, 0.01 eV at +4, 0.02 eV at +3, 0.02 eV at +2, 0.02 eV at +1, 0.02 eV at 0, 0.02 eV at −1, 0.02 eV at −2 and 0.02 eV at −3.", "At a charge of +2 the defect can capture an electron from the conduction-band bottom, which frees 4.01 eV. The atoms then move, by 2.1 amu^½ Å in mass-weighted distance, and give 0.78 eV to phonons, so the emission peaks at 3.24 eV. Of that relaxation, 0.18 eV is the correction for the cell's size, mostly for the ions' polarisation beyond it. The motion and its forces are only those within the cell. By the forces that set off that motion, the phonons' mean energy is 100 meV, and so the Huang–Rhys factor is 7.8. That makes the band 0.65 eV wide at half its height in the cold, and 0.67 eV at 300 K. The two states' parabolas cross 3.4 eV up, which is the classical barrier to capture without light. Any error in DD-RSH-CAM's gap passes into these energies. The two charges' structures weren't found in matching places and orientations, and copies that are alike in the crystal can differ in energy in this supercell at its one k-point. So the final state was relaxed again from its copy nearest the initial structure, and ended 0.06 eV higher. The forces lead towards that copy, so the relaxation and distance above are to it. Stiff modes rule the phonons' mean energy, so the Huang–Rhys factor is a lower bound. This isn't the light of a transition within Ta's own d or f shells, which wasn't calculated. This hybrid's light, as it's calculated here, wasn't checked against measurement.", "Where Ta has a partly filled d or f shell, its levels are less sure, since its starting structures and spins come mostly from semilocal functionals, and a hybrid too can misplace such a shell. At a charge of +5 the correction for the cell's size is 7.0 eV. It takes the charge as a point, and hasn't been tested here at so high a charge, so what rests on that state is less sure than usual."]}, "run_times": ["HSE06 single point, with a search for lower states, in our DFT code, 2 runs (128 to 129 atoms): 199 to 215 s each on 8 vCPUs (AMD EPYC, Intel Xeon).", "HSE06 relaxation, with a search for lower states, in our DFT code, 12 runs (128 to 129 atoms): 81 to 1,664 s each on 8 vCPUs (AMD EPYC, Intel Xeon).", "HSE06 band edges of the host in our DFT code (2 atoms): 5 s on 16 vCPUs (AMD EPYC).", "DD-RSH-CAM single point, with a search for lower states, in our DFT code (128 atoms): 271 s on 8 vCPUs (AMD EPYC).", "DD-RSH-CAM relaxation, with a search for lower states, in our DFT code, 11 runs (128 to 129 atoms): 178 to 4,092 s each on 8 vCPUs (AMD EPYC, Intel Xeon).", "DD-RSH-CAM band edges of the host in our DFT code (2 atoms): 8 s on 16 vCPUs (AMD EPYC).", "HSE06 relaxation, with a search for lower states, in our DFT code, 2 runs (129 atoms): 19 to 31 s each on one H100.", "DD-RSH-CAM relaxation, with a search for lower states, in our DFT code, 3 runs (129 atoms): 31 to 40 s each on one H100.", "DD-RSH-CAM single point, with a search for lower states, in our DFT code (129 atoms): 16 s on one H100.", "HSE06 single point of a reference in our DFT code (1 atoms): 34 s on 8 vCPUs (AMD EPYC).", "r²SCAN single point, with a search for lower states, in our DFT code, 7 runs (128 to 129 atoms): 38 to 170 s each on 8 vCPUs (AMD EPYC, AMD EPYC 9755, Intel Xeon).", "r²SCAN single point of a reference in our DFT code (1 atoms): 5 s on 8 vCPUs (AMD EPYC).", "G₀W₀ of the host in our DFT code (2 atoms): 7 s on 16 vCPUs (AMD EPYC).", "G₀W₀ of a doped supercell in our DFT code, 4 runs (129 atoms): 50 to 119 s each on 16 vCPUs (AMD EPYC, AMD EPYC 9755, Intel Xeon)."]}